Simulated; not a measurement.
{"formula": "BaPd(IO3)4", "space_group": "P1", "property": "the gap in a hybrid whose exact exchange follows the crystal's screening at every distance", "method": {"name": "a range-separated dielectric-dependent hybrid, starting from the crystal as relaxed in r²SCAN", "program": "dft", "run_in": "DD-RSH-CAM with spin–orbit coupling", "in_general": "DD-RSH-CAM (Chen et al., 2018, Phys. Rev. Materials 2, 073803) has full exact exchange at short range, and at long range a share 1/ε∞, by r²SCAN. Elements beyond Ni bring spin–orbit coupling, except beside some lanthanides. Zero-point motion is omitted. On 37 semiconductors without O or Cu, at measured cells, its mean error was 0.16 eV, and plain HSE06's 0.22. Many oxides' gaps are 0.5 to 1 eV too wide. The DFT code gives the permittivity, the screening and the levels. Our own scripts fit the range, and find the band edges, taking levels between the k-mesh's points from a like hybrid of shorter range.", "caveats": ["Where a band edge is made of d levels whose shell isn't full, DD-RSH-CAM's gap can be far too wide: by 1 to 3 eV in the monoxides from MnO to NiO (Liu et al., 2020, J. Phys.: Condens. Matter 32, 015502). In our tests it is 0.7 eV too wide in TiO₂, whose shell is empty, and in LiCoO₂, whose cobalt has no moment, it is 6.5 eV where HSE06 gives 4.2."]}, "notes": ["The DFT code calculated the crystal as relaxed in r²SCAN, with no atom moved, and made its orbitals self-consistent in the dielectric-dependent hybrid DD-RSH-CAM. Here its share of exact exchange falls from 100% at short range to 25.8% at long range, and the rest is PBE's. The share is half way down when two electrons are 0.36 Å apart.", "Where a band edge is made of d levels whose shell isn't full, DD-RSH-CAM's gap can be far too wide: by 1 to 3 eV in the monoxides from MnO to NiO (Liu et al., 2020, J. Phys.: Condens. Matter 32, 015502). In our tests it is 0.7 eV too wide in TiO₂, whose shell is empty, and in LiCoO₂, whose cobalt has no moment, it is 6.5 eV where HSE06 gives 4.2."], "structure": {"cell": {"a": 5.835, "b": 7.374, "c": 8.109, "alpha": 105.35, "beta": 94.36, "gamma": 112.66}, "sites": [["Ba", "1a", 0.0008, 0.0003, 0.0003], ["Pd", "1a", 0.2191, 0.9977, 0.4747], ["I", "1a", 0.3011, 0.6928, 0.6898], ["I", "1a", 0.3075, 0.6432, 0.1739], ["I", "1a", 0.6111, 0.3441, 0.848], ["I", "1a", 0.6823, 0.308, 0.3425], ["O", "1a", 0.0326, 0.3955, 0.0943], ["O", "1a", 0.0801, 0.7809, 0.5928], ["O", "1a", 0.111, 0.7894, 0.2356], ["O", "1a", 0.1692, 0.697, 0.8862], ["O", "1a", 0.2919, 0.2109, 0.7066], ["O", "1a", 0.3401, 0.2131, 0.3528], ["O", "1a", 0.424, 0.6436, 0.3865], ["O", "1a", 0.483, 0.3109, 0.0417], ["O", "1a", 0.5765, 0.9396, 0.774], ["O", "1a", 0.6306, 0.6018, 0.8781], ["O", "1a", 0.688, 0.0639, 0.2283], ["O", "1a", 0.8121, 0.3393, 0.5637]], "relaxed_in": "r²SCAN", "starting_structure": "a measured one from the Crystallography Open Database"}, "values": {"band_gap_by_DD-RSH-CAM_in_eV": 5.78, "excess_of_the_least_direct_gap_over_the_band_gap_by_DD-RSH-CAM_in_eV": 0, "electronic_permittivity_by_r²SCAN": 3.88, "inverse_range_of_the_screening_in_Å⁻¹": 1.31}, "notes_on_the_results": {"notes": ["The share at long range is the inverse of the electronic permittivity, which by perturbation theory in r²SCAN is 3.88, the mean of the principal values 3.22, 3.98 and 4.45.", "The inverse range, μ = 1.31 Å⁻¹, is fitted to the screening, as calculated at 1278 wavevectors in the random-phase approximation on r²SCAN's bands.", "Band gap in DD-RSH-CAM, with spin–orbit coupling: 5.78 eV, direct, at a point near k = (0.19, 0.27, −0.35). Without the coupling the band gap is 5.91 eV, and indirect. The change that the coupling makes was found on a coarser k-mesh. Here k is in the reciprocal axes of the conventional cell."]}, "run_times": {"this_calculation": ["r²SCAN DFPT permittivity and Born charges with their ground state (18 atoms, 60 k-points, further k-points of its own for the field's response): 40 s on 16 vCPUs (Intel Xeon).", "RPA@r²SCAN dielectric matrix at one q-point with its ground state (18 atoms, 4 k-points, 1,269 empty bands, 150 eV screening cutoff): 58 s on 16 vCPUs (AMD EPYC).", "DD-RSH-CAM single point, 2 runs (18 atoms): 58 s (18 k-points) and 2.1 min (36 k-points) on 16 vCPUs (AMD EPYC).", "DD-RSH-CAM's screened stand-in single point with band energies, 2 runs (18 atoms, bands at 7 k-points): 1.8 min (18 k-points) and 3.2 min (36 k-points) on 16 vCPUs (AMD EPYC).", "r²SCAN+SOC single point with band energies (18 atoms, 24 k-points, with a search for the band edges over many further k-points): 43 s on 16 vCPUs (AMD EPYC).", "DD-RSH-CAM+SOC single point (18 atoms, 18 k-points): 18 min on 16 vCPUs (Intel Xeon).", "DD-RSH-CAM's screened stand-in+SOC single point with band energies (18 atoms, 18 k-points, bands at 4 k-points): 11 min on 32 vCPUs (Intel Xeon).", "Together these used 13 vCPU-hours."]}}